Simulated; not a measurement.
{"formula": "AgGaTeS", "space_group": "Cc", "property": "surface energy and band edges", "of": {"face": "(1 1 -1)", "terminations": ["Ag, with S at 0.35 Å beneath it as cut", "Te, with Ga at 0.54 Å beneath it as cut"]}, "method": {"name": "r²SCAN+rVV10 on a slab", "program": "dft"}, "notes": ["The cut breaks 7.8 Ag–Te (2.78 to 2.81 Å) and 2.6 Ga–S (2.31 Å) bonds per nm², for the two new faces together.", "The slab's two sides differ, so its energy and stress are their means, and any pair of numbers is in the order of the terminations.", "The slab is bare and stoichiometric. A learned potential (PET-OMat) chose its cut.", "The values leave out spin–orbit coupling.", "The remaining notes are on the crystal's structure and ground state.", "r²SCAN+rVV10 puts Cu's and Ag's filled d levels too high, so such a compound's gap is typically 0.6 to 1.1 eV too narrow, and can close."], "caution": "Some of these results are doubtful; see the notes after them.", "structure": {"cell": {"a": 8.519, "b": 8.545, "c": 6.87, "beta": 125.84}, "sites": [["Ag", "4a", 0, 0.152, 0], ["Ga", "4a", 0.0377, 0.3894, 0.5004], ["Te", "4a", 0.1611, 0.1314, 0.7473], ["S", "4a", 0.1377, 0.3969, 0.253]], "relaxed_in": "r²SCAN+rVV10", "starting_structure": "a calculated one, made by putting other elements into a structure from the Materials Project or the Crystallography Open Database and relaxing it with the learned potential PET-OMat", "slab": {"atoms": 32, "thickness_A": 20.9, "surface_cell": {"a": 6.03, "b": 7.02, "gamma": 114.0}}}, "values": {"mean_surface_energy_J_per_m2": null, "ionisation_energy_eV": null, "electron_affinity_eV": null}, "ground_state": {"method": "r²SCAN+rVV10", "program": "dft", "energy_above_hull_meV_per_atom": 27, "magnetic_order": "none"}, "notes_on_the_results": {"notes": ["As cut, the slab has an electric field inside, from a polar cut or from charge that passes between its sides, and it wasn't relaxed. Another termination of this face needn't have one. Such a field tilts a slab's levels, and makes its energy depend on its thickness. So its figures are unreliable, and none is given as a value."], "on_the_method": {"known_error": "None applies, since it gives no value."}}, "run_times": {"this_property": ["The learned potential PET-OMat, first guess at the structure, which DFT may not use (8 atoms): 8 s on 4 vCPUs (Intel Xeon).", "The learned potential PET-OMat, screening and relaxations of candidate slabs, 5 runs (at most 128 atoms): from 42 s (1 face) to 3.9 min (13 faces) on 16 vCPUs (Intel Xeon), summing to 7.8 min.", "r²SCAN+rVV10 relaxation in a fixed cell, 6 runs (cell with vacuum): from 28 s (24 atoms, 9 k-points, 5 steps) to 69 s (64 atoms, 3 k-points, 6 steps) on 16 vCPUs (AMD EPYC), summing to 4.5 min.", "r²SCAN+rVV10 single point, 9 runs: from 13 s (8 atoms, 54 k-points) to 72 s (24 atoms, 9 k-points, cell with vacuum) on 4 vCPUs (AMD EPYC), summing to 4.9 min.", "r²SCAN+rVV10 single point, 11 runs (cell with vacuum): from 16 s (40 atoms, 2 k-points) to 69 s (64 atoms, 8 k-points) on 16 vCPUs (AMD EPYC), summing to 6.1 min.", "r²SCAN+rVV10 single point with band energies, 3 runs (cell with vacuum): from 61 s (40 atoms, 9 k-points, bands at 20 k-points) to 3.0 min (64 atoms, 8 k-points, bands at 17 k-points) on 16 vCPUs (AMD EPYC), summing to 5.0 min.", "r²SCAN+rVV10 single point with band energies, 2 runs (8 atoms, bands at 1 k-point): 11 s (36 k-points) and 17 s (75 k-points) on 4 vCPUs (AMD EPYC).", "HSE06 single point with band energies (8 atoms, 75 k-points, bands at 4 k-points): 43 s on 16 vCPUs (AMD EPYC).", "HSE06 single point, 3 runs (cell with vacuum): from 5.3 min (24 atoms, 4 k-points) to 6.5 min (40 atoms, 2 k-points) on 16 vCPUs (AMD EPYC), summing to 17 min.", "Together these used 11 vCPU-hours.", "These runs were for 8 cuts of its faces together."]}}